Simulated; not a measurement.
{"material": "amorphous SiO₂/largely crystalline HfO₂ with an oxide layer of 75% Ba and 25% Po", "family": "dipole layers between amorphous silica and largely crystalline hafnia", "design": {"dopant": "Ba", "codopant": "Po", "share": 25}, "added_cations_1e14_per_cm2": {"Ba": 5.44, "Po": 1.81}, "method": "Learned potentials made this structure. NEP89 quenched the two films, and PET-MAD relaxed them, and then, with every mass set to 25 u, melted the middle of the stack at 5000 K, held it at 3200 K for 4.5 ps, cooled it to 1400 K in 9 ps and then to 100 K, and relaxed it. r²SCAN at 500 eV (PAW, Γ point, dipole correction) then relaxed it for up to 12 steps, towards 0.12 eV/Å. Atoms tagged 0 stayed where the potentials put them, and those tagged 2 moved as one body. The undoped stacks' and crystalline oxides' values were calculated beforehand in the DFT code, with the same PAW files. A threshold shift is the vacuum step of a blank, which is the same stack with a layer of HfO₂, less this stack's.", "check_against_measurements": "This method missed its check: for six elements, differences between mean shifts were 0.32 V off, where 0.25 was allowed and predicting no change gives 0.44. That supports a large change's direction, and not its size. The other quantities are unchecked. No measured shift was compared for Ba. No measured shift was compared for Po.", "limits": "There is no silicon channel, gate metal or fixed charge, and the layer was put at the interface by hand. The potentials have no explicit long-range electrostatics. PET-MAD's energies favour large dipoles more than r²SCAN's do, so it probably exaggerates differences between layers. The slab's free faces can set its gap. The melt's height is fixed by an assumed volume for each oxide, which the added thickness mostly repeats.", "note": "This is one small glass. Its step scatters from glass to glass by 0.6 to 1.2 V, depending on the layer, so only the mean of many is a prediction. A state's shares are as the DFT code divides it among the atoms, and another division would give other shares.", "zero_of_the_shifts": "The blank only adds HfO₂ to HfO₂, which should shift nothing, yet its vacuum step lies 0.26 ± 0.05 V from that of the stack with no layer, for an unknown cause. So the zero of these shifts is unsure by about that much, and those from the blank were mostly more negative than the measured ones.", "threshold_shift_of_all_cells_V": {"mean": -1.208, "standard_error": 0.083, "cells": 128, "mean_from_the_stack_with_no_layer": -0.944}, "r2SCAN": {"vacuum_step_hafnia_less_silica_eV": -0.358, "slab_gap_eV": 1.96, "highest_filled_state_shares": {"O": 0.94, "Si": 0.0, "Hf": 0.06, "Ba": 0.0, "Po": 0.0}, "lowest_empty_state_shares": {"O": 0.45, "Si": 0.02, "Hf": 0.0, "Ba": 0.03, "Po": 0.5}, "threshold_shift_V": -0.732, "largest_force_left_eV_per_angstrom": 0.266, "dopants": {"Ba": {"effective_coordination_number": 5.41, "oxygen_bond_angstrom": 2.69, "share_of_its_oxygens_on_Si": 0.61, "share_of_its_oxygens_on_Hf": 0.54}, "Po": {"effective_coordination_number": 3.27, "oxygen_bond_angstrom": 2.048, "share_of_its_oxygens_on_Si": 0.71, "share_of_its_oxygens_on_Hf": 0.14}}, "Si_O_Si_bridges": 40, "oxygens_on_one_Si": 16, "O_O_bonds": 0}, "structure_from_the_learned_potentials": {"cell_angstrom": [10.5, 10.5, 30.0], "elements": "O O O Si O O Si Si O O O O O O Si O O Si Si O O O Si O O Si Si Si Si O O O Si Si O O O O O O O O O Si O Si O O O O O O Si Si Si O Si O Si O Si O O Si O Si Si O O O O O O O Hf Hf O O O Hf O O O Hf O Hf Hf O O O O Hf O Hf O O Hf O Hf O Hf O O Hf O Hf O O O O O O Hf O O O O Hf Hf Hf O O O O O Hf O Hf O O O Hf Hf Hf O O Hf O Hf O O O O O O O Ba Ba Ba O O O O O Ba O O Ba Po Po O Ba", "tags": "010101000100110001111001111100000010100001110011001100111000000011110011212111122111122221111111211112222122122221112211222111121211211221221121111111111111111111", "positions_angstrom": [[1.491, 1.993, 8.864], [1.011, 0.266, 13.619], [9.067, 2.102, 5.358], [6.534, 9.223, 10.882], [9.126, 8.83, 7.515], [9.948, 4.391, 16.155], [10.117, 4.784, 8.239], [3.852, 3.66, 6.527], [1.049, 8.034, 7.582], [5.825, 9.904, 12.133], [8.272, 7.332, 5.515], [5.706, 0.946, 8.085], [7.256, 2.165, 9.795], [0.233, 10.14, 8.988], [5.2, 6.271, 7.141], [8.322, 10.027, 5.32], [3.523, 3.583, 8.087], [0.642, 1.002, 9.74], [9.322, 7.943, 11.3], [9.421, 6.417, 11.889], [0.293, 7.684, 16.231], [2.605, 4.09, 5.614], [10.39, 8.672, 8.518], [1.436, 0.374, 11.09], [1.426, 6.21, 11.33], [5.666, 4.479, 14.323], [8.402, 2.292, 10.972], [0.057, 5.266, 11.446], [1.323, 4.971, 5.989], [8.034, 4.657, 5.712], [4.728, 7.453, 6.135], [4.507, 6.543, 8.589], [7.152, 0.854, 8.836], [3.943, 8.838, 6.431], [2.811, 7.968, 10.148], [4.949, 4.838, 6.437], [10.259, 4.846, 9.853], [9.481, 3.463, 7.535], [6.614, 1.457, 5.639], [8.233, 0.871, 7.617], [0.058, 4.29, 5.249], [7.339, 10.09, 9.798], [6.763, 3.361, 13.762], [4.092, 7.988, 9.209], [1.112, 4.947, 7.617], [1.286, 8.006, 5.97], [8.39, 3.795, 11.46], [5.431, 8.356, 10.06], [4.82, 10.1, 6.004], [6.773, 6.34, 7.402], [6.115, 5.932, 13.466], [9.913, 7.811, 9.807], [9.26, 3.594, 5.918], [5.319, 1.043, 6.494], [1.015, 9.879, 12.279], [7.683, 8.124, 11.353], [1.638, 0.572, 15.087], [9.29, 6.03, 7.6], [9.034, 8.709, 5.891], [0.013, 8.662, 5.241], [8.076, 6.075, 6.518], [2.578, 8.879, 5.581], [1.52, 6.485, 5.492], [8.101, 0.973, 5.994], [9.781, 1.65, 10.449], [10.299, 9.109, 16.784], [2.483, 7.369, 11.592], [3.87, 6.744, 12.186], [3.565, 8.89, 8.01], [4.25, 2.17, 6.098], [4.038, 3.305, 17.016], [10.057, 9.144, 12.079], [6.857, 5.386, 24.052], [8.74, 9.41, 16.424], [4.145, 5.623, 24.152], [4.023, 10.271, 20.307], [4.72, 4.373, 19.606], [0.322, 10.344, 20.78], [9.86, 4.877, 19.16], [4.262, 1.72, 24.192], [8.169, 0.272, 24.194], [3.519, 0.28, 18.405], [7.296, 3.859, 20.874], [9.64, 8.91, 20.152], [6.151, 9.186, 17.242], [6.926, 7.314, 23.366], [1.363, 3.579, 22.583], [5.223, 7.336, 24.585], [10.443, 3.504, 24.171], [3.655, 6.998, 15.126], [4.47, 8.374, 19.657], [9.253, 3.349, 17.672], [2.573, 6.092, 18.684], [0.804, 1.752, 19.967], [8.184, 1.328, 21.816], [6.342, 6.614, 20.441], [9.519, 9.094, 23.987], [2.539, 6.317, 21.27], [4.304, 6.173, 20.19], [0.704, 10.318, 16.163], [7.496, 1.334, 19.86], [7.985, 8.072, 24.759], [8.272, 6.196, 22.221], [9.135, 5.123, 23.746], [5.652, 1.97, 22.759], [2.952, 1.707, 17.159], [2.676, 2.13, 23.11], [4.855, 5.41, 22.337], [6.598, 1.576, 18.105], [2.291, 5.036, 23.589], [2.94, 0.012, 24.351], [8.444, 9.027, 22.277], [6.347, 3.892, 22.604], [2.536, 1.057, 20.775], [3.237, 9.463, 22.026], [1.306, 2.29, 18.099], [10.218, 6.783, 24.232], [4.134, 8.95, 23.821], [6.43, 8.143, 18.908], [7.297, 0.319, 16.674], [4.592, 3.671, 24.666], [5.453, 0.031, 24.312], [7.98, 3.31, 23.65], [5.796, 0.501, 20.733], [0.094, 7.22, 20.665], [8.168, 5.607, 20.221], [1.529, 3.653, 20.542], [9.346, 1.815, 23.529], [3.148, 0.212, 15.556], [0.167, 0.366, 24.139], [7.852, 9.862, 19.488], [5.56, 4.47, 17.804], [6.789, 0.13, 22.686], [1.123, 5.596, 19.909], [9.346, 2.0, 19.303], [2.838, 7.364, 24.047], [1.648, 0.234, 22.618], [7.566, 4.406, 18.158], [1.255, 6.841, 22.84], [5.76, 8.784, 22.418], [0.259, 1.939, 22.052], [0.043, 5.125, 22.162], [0.797, 8.81, 22.955], [8.31, 7.304, 18.975], [8.673, 1.856, 16.456], [7.892, 1.326, 12.253], [3.007, 8.356, 17.313], [2.108, 4.772, 15.494], [2.73, 3.577, 10.18], [6.509, 0.578, 14.818], [0.051, 9.185, 18.388], [0.468, 4.159, 12.475], [6.093, 4.869, 15.814], [4.199, 4.041, 13.94], [8.474, 6.519, 16.361], [5.426, 6.477, 18.028], [2.042, 8.621, 12.523], [9.569, 2.737, 14.132], [6.009, 1.468, 13.133], [4.896, 7.605, 13.772], [1.6, 2.162, 15.382], [6.864, 5.533, 10.826]]}, "structure_after_r2SCAN": {"cell_angstrom": [10.5, 10.5, 30.0], "elements": "O O O Si O O Si Si O O O O O O Si O O Si Si O O O Si O O Si Si Si Si O O O Si Si O O O O O O O O O Si O Si O O O O O O Si Si Si O Si O Si O Si O O Si O Si Si O O O O O O O Hf Hf O O O Hf O O O Hf O Hf Hf O O O O Hf O Hf O O Hf O Hf O Hf O O Hf O Hf O O O O O O Hf O O O O Hf Hf Hf O O O O O Hf O Hf O O O Hf Hf Hf O O Hf O Hf O O O O O O O Ba Ba Ba O O O O O Ba O O Ba Po Po O Ba", "tags": "010101000100110001111001111100000010100001110011001100111000000011110011212111122111122221111111211112222122122221112211222111121211211221221121111111111111111111", "positions_angstrom": [[1.491, 1.993, 8.864], [1.106, 0.132, 13.613], [9.067, 2.102, 5.358], [6.562, 9.173, 10.882], [9.126, 8.83, 7.515], [10.018, 4.154, 16.12], [10.117, 4.784, 8.239], [3.852, 3.66, 6.527], [1.049, 8.034, 7.582], [5.876, 9.761, 12.18], [8.272, 7.332, 5.515], [5.706, 0.946, 8.085], [7.271, 2.158, 9.797], [0.223, 10.146, 8.97], [5.2, 6.271, 7.141], [8.322, 10.027, 5.32], [3.523, 3.583, 8.087], [0.636, 0.995, 9.742], [9.344, 7.887, 11.284], [9.519, 6.379, 11.894], [0.507, 7.216, 16.208], [2.605, 4.09, 5.614], [10.39, 8.672, 8.518], [1.429, 0.318, 11.08], [1.52, 6.099, 11.264], [5.892, 4.184, 14.214], [8.393, 2.233, 11.021], [0.114, 5.216, 11.414], [1.323, 4.971, 5.989], [8.034, 4.657, 5.712], [4.728, 7.453, 6.135], [4.507, 6.543, 8.589], [7.152, 0.854, 8.836], [3.943, 8.838, 6.431], [2.82, 7.955, 10.137], [4.949, 4.838, 6.437], [10.182, 4.844, 9.842], [9.481, 3.463, 7.535], [6.614, 1.457, 5.639], [8.233, 0.871, 7.617], [0.058, 4.29, 5.249], [7.333, 10.083, 9.793], [7.111, 3.058, 14.17], [4.104, 7.991, 9.207], [1.112, 4.947, 7.617], [1.286, 8.006, 5.97], [8.347, 3.734, 11.528], [5.453, 8.364, 10.002], [4.82, 10.1, 6.004], [6.773, 6.34, 7.402], [6.191, 5.538, 13.18], [9.96, 7.779, 9.794], [9.26, 3.594, 5.918], [5.319, 1.043, 6.494], [1.033, 9.783, 12.253], [7.708, 8.025, 11.269], [1.894, 0.307, 15.035], [9.29, 6.03, 7.6], [9.034, 8.709, 5.891], [0.013, 8.662, 5.241], [8.076, 6.075, 6.518], [2.578, 8.879, 5.581], [1.52, 6.485, 5.492], [8.101, 0.973, 5.994], [9.786, 1.644, 10.446], [10.635, 8.699, 16.711], [2.543, 7.288, 11.563], [3.972, 6.698, 12.091], [3.565, 8.89, 8.01], [4.25, 2.17, 6.098], [4.228, 3.124, 16.901], [10.046, 9.105, 12.069], [7.077, 5.147, 23.994], [9.111, 9.094, 16.297], [4.365, 5.384, 24.094], [4.215, 10.087, 20.235], [4.879, 4.189, 19.517], [0.569, 10.106, 20.68], [9.994, 4.591, 19.076], [4.481, 1.482, 24.133], [8.389, 0.033, 24.136], [3.793, 0.062, 18.297], [7.503, 3.639, 20.779], [9.882, 8.693, 20.075], [6.484, 8.855, 17.203], [7.146, 7.075, 23.307], [1.583, 3.34, 22.524], [5.443, 7.097, 24.526], [10.662, 3.265, 24.113], [3.694, 6.766, 14.913], [4.664, 8.176, 19.64], [9.283, 3.084, 17.592], [2.562, 5.793, 18.416], [1.027, 1.554, 19.896], [8.407, 1.098, 21.756], [6.577, 6.432, 20.449], [9.739, 8.855, 23.929], [2.711, 6.131, 21.119], [4.58, 5.973, 20.199], [1.204, 9.774, 16.071], [7.72, 1.173, 19.837], [8.205, 7.833, 24.7], [8.492, 5.958, 22.162], [9.355, 4.884, 23.687], [5.872, 1.731, 22.7], [3.196, 1.499, 17.048], [2.895, 1.891, 23.051], [5.075, 5.172, 22.279], [6.955, 1.359, 18.013], [2.511, 4.797, 23.53], [3.16, -0.226, 24.293], [8.664, 8.788, 22.218], [6.567, 3.653, 22.545], [2.753, 0.86, 20.706], [3.464, 9.257, 21.958], [1.62, 2.077, 18.072], [10.438, 6.544, 24.173], [4.354, 8.711, 23.763], [6.677, 8.033, 18.981], [7.668, 0.015, 16.664], [4.812, 3.432, 24.608], [5.673, -0.208, 24.253], [8.2, 3.072, 23.592], [6.033, 0.23, 20.628], [0.136, 6.904, 20.556], [8.43, 5.436, 20.207], [1.719, 3.44, 20.478], [9.566, 1.576, 23.47], [3.47, 0.089, 15.327], [0.387, 0.127, 24.08], [8.126, 9.671, 19.398], [5.643, 4.37, 17.689], [7.009, -0.108, 22.627], [1.282, 5.345, 19.81], [9.562, 1.8, 19.239], [3.058, 7.125, 23.989], [1.868, -0.005, 22.56], [7.632, 4.196, 17.89], [1.474, 6.602, 22.782], [5.979, 8.546, 22.36], [0.479, 1.696, 21.987], [0.254, 4.888, 22.105], [1.016, 8.571, 22.896], [8.464, 7.066, 18.894], [9.044, 1.499, 16.377], [7.929, 1.229, 12.248], [3.424, 8.156, 17.228], [2.015, 4.81, 15.99], [2.786, 3.473, 10.256], [6.803, 0.248, 14.88], [0.335, 8.839, 18.312], [0.528, 4.028, 12.334], [5.909, 4.959, 15.633], [4.662, 3.376, 13.583], [8.531, 6.328, 16.306], [5.524, 6.33, 18.072], [2.027, 8.504, 12.488], [9.843, 2.484, 14.083], [6.147, 1.327, 13.37], [5.1, 7.232, 13.705], [1.722, 1.856, 15.453], [6.968, 5.398, 10.535]]}, "run_times": ["melt and quench of 2 cells with the learned potential PET-MAD, 64 runs (162 atoms): 1,970 to 12,846 s each on 4 vCPUs (AMD EPYC, Intel Xeon).", "r²SCAN relaxation, 128 runs (162 atoms): 371 to 2,532 s each on 16 vCPUs (AMD EPYC, Intel Xeon).", "HSE06 single point, 4 runs (162 atoms): 584 to 1,464 s each on 16 vCPUs (AMD EPYC, Intel Xeon)."]}